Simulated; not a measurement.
{"formula": "NpCl4F", "space_group": "I4/m", "property": "refractive index and optical absorption", "method": {"name": "r²SCAN+rVV10 by independent particles, moved to HSE06's gap, without excitons, local fields, phonons or spin–orbit coupling", "program": "dft", "known_error": "We have no test on magnets, and in our tests on 54 other crystals with direct gaps over 1.2 eV, it missed the refractive index measured below the gap by 3% on average."}, "notes": ["Spin–orbit coupling, which is left out, splits a partly filled f shell, and may change the gap and this spectrum markedly.", "The onsets share the error of HSE06's gap. We have no test on such magnets, and in our tests on four magnetic dioxides of actinides HSE06 missed the measured gap by 0.3 eV on average.", "The remaining notes are on the crystal's structure and ground state.", "A partly filled 5f shell has several states in r²SCAN, and a calculation can end in one that is up to 0.1 eV per atom above the lowest, with another gap and another ranking of the magnetic orders.", "The ground state's moments on neptunium are the spins alone, without the orbital moments that spin–orbit coupling brings. The real moments on neptunium, and their order, may be quite different, or they may vanish.", "r²SCAN puts the filled 5f levels of neptunium too high and the empty ones too low, so the real gap may be much wider than r²SCAN's, as it was by 1.5 to 2 eV in our tests of three dioxides.", "r²SCAN+rVV10 can choose the wrong magnetic order, or give one to a crystal that really has none."], "caution": "Some of these results are doubtful; see the notes after them.", "structure": {"cell": {"a": 8.526, "c": 4.471}, "sites": [["Np", "2a", 0, 0, 0], ["Cl", "8h", 0.077, 0.2784, 0], ["F", "2b", 0, 0, 0.5]], "relaxed_in": "r²SCAN+rVV10", "starting_structure": "a calculated one from the Alexandria database"}, "values": {"refractive_index_at_long_wavelengths": 1.9, "electronic_permittivity": 3.63, "refractive_index_at_589_nm": 1.99, "refractive_index_at_589_nm_by_polarisation": {"across c": 2.13, "along c": 1.66}, "birefringence_at_long_wavelengths": 0.403, "birefringence_at_589_nm": 0.49, "abbe_number": 12, "onset_of_direct_absorption_at_1_per_μm_eV": 2.78, "onset_above_band_gap_eV": 0.03, "onset_of_direct_absorption_at_10_per_μm_eV": 3.53, "direct_absorption_at_589_nm_per_μm": 0, "efficiency_of_an_ideal_solar_cell_0.5_μm_thick_by_direct_absorption_percent": 4.6}, "ground_state": {"method": "r²SCAN+rVV10", "program": "dft", "energy_above_hull_meV_per_atom": 45, "magnetic_order": "antiferromagnetic", "kind_of_order_is_decided_in_this_method": false}, "notes_on_the_results": {"notes": ["Every transition is moved up by 1.52 eV, which makes the least direct gap 2.77 eV, as in HSE06. The band gap in HSE06 is 2.75 eV, and without phonons nothing is absorbed between the two.", "The transition across r²SCAN+rVV10's least direct gap is forbidden or nearly so: its Kane energy 2|p|²/m is under 0.01 eV. No transition at that point up to 3.0 eV higher has a mean Kane energy of 1 eV.", "Some polarisation reaches 1 per μm at 2.77 eV, but from 3.05 to 3.24 eV none does, and only at 3.66 eV do they all. By axis, it is first reached at 2.78 eV across c and 2.82 eV along c. In between, the strongest absorption falls back to 0.18 per μm, at 2.91 eV.", "Up to 10 eV, the mean ε₂, smoothed by 0.1 eV, has 5 peaks, of which the lowest in energy and the most prominent are 2.5 at 3.9 eV, 3.7 at 4.9 eV, 4.3 at 6.0 eV and 3.0 at 7.2 eV.", "Sunlight (AM1.5G) offers 3.5 mA/cm² above the band gap of 2.75 eV, of which a film 500 nm thick on a mirror, with no reflection at its front, absorbs 2.1. With only the radiative loss of a perfect absorber with that gap, a film's efficiency would be 4.6%. That is as uncertain as the absorption near the edge.", "The shift exceeds the gap that it corrects, so the strength of the absorption near the edge is uncertain. Where that absorption is strong, the index is uncertain too, even at long wavelengths. In a magnet one shift for all transitions is crude, and those within an ion's own shell, which colour many such crystals, are missing. Its magnetic order, with its orbitals, has less symmetry than the given structure, and so adds to any difference between polarisations. Domains, or warmth, would average that part out. Local fields would lower the index and the absorption most for light polarised perpendicular to its chains. With Np, spin–orbit coupling could lower the edge by anything from almost nothing to about 1.2 eV, and no value from this spectrum is corrected for that. If p, d or f levels of Np form a band edge, spin–orbit coupling mixes them, which can brighten a weak or forbidden transition, though not one that parity forbids, and can shrink the spread between polarisations. r²SCAN+rVV10 misplaces the f levels of Np, so the transitions from or to them are unreliable.", "The order of its spins splits polarisations that the given structure makes alike, so the spread of the onsets is unsure, and the birefringence may owe something to that order.", "A weaker band lies below the main absorption, and the onset at 1 per μm may be either's.", "The remaining notes are on the crystal's structure and ground state.", "The magnetic order is undecided, since the lowest states are too close to rank with confidence.", "The gap depends on the order: in r²SCAN+rVV10 and on the same k-points, another state, with a net moment of 2.0 μB per formula unit, has a gap that is 0.17 eV narrower.", "In its magnetic order, a distortion shifts atoms by up to 0.01 Å, which is averaged out in the structure that is given."]}, "run_times": {"this_property": ["HSE06 single point with band energies, 2 runs (12 atoms, 36 k-points, bands at 7 k-points, spin-polarised): 9.0 to 9.5 min each on 16 vCPUs (Intel Xeon).", "PBEsol+U single point, with its SCF unconverged (12 atoms, 12 k-points, spin-polarised): 47 s on 4 vCPUs (Intel Xeon).", "PBEsol+U single point, 2 runs (12 atoms, 12 k-points, spin-polarised): 5 to 67 s each on 4 vCPUs.", "PBEsol+U search for the lowest filling of the orbitals (12 atoms, 12 k-points, spin-polarised, light settings): 82 s on 4 vCPUs (AMD EPYC).", "r²SCAN+rVV10 single point with independent-particle optics, 2 runs (12 atoms, 140 k-points, spin-polarised): 2.4 min (1 k-point for the optics, 43 empty bands) and 12 min (83 empty bands, k·p interpolation between the k-points) on 16 vCPUs (Intel Xeon).", "Together these used 9.1 vCPU-hours."]}}